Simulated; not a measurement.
{"formula": "PbF2", "space_group": "Fm-3m", "property": "the elastic constants, and the bulk, shear and Young's moduli, in a hybrid", "method": {"name": "small strains in a hybrid, starting from the crystal as relaxed in r²SCAN0", "program": "dft", "run_in": "r²SCAN0", "as_run": ["The DFT code strained the relaxed crystal in r²SCAN0. Its stresses are corrected for a coarse k-mesh by runs of r²SCAN."], "in_general": "The crystal is strained slightly along each independent direction, in the hybrid that relaxed it and its own magnetic order. Each cell's atoms are relaxed on a coarse k-mesh, and r²SCAN's change of stress on a fine one corrects for that, except in a magnetic or correlated insulator, or where a strain nearly closes r²SCAN's gap. The moduli are Hill's means at 0 K. The DFT code relaxes the crystal and each strained cell's atoms, and gives the stresses. Our own scripts combine them and fit the constants."}, "notes": ["The DFT code strained the relaxed crystal in r²SCAN0. Its stresses are corrected for a coarse k-mesh by runs of r²SCAN."], "values": {"bulk_modulus_in_GPa": 79, "shear_modulus_in_GPa": 26, "Young's_modulus_in_GPa": 71}, "structure": {"cell": {"a": 5.903}, "sites": [["Pb", "4a", 0, 0, 0], ["F", "8c", 0.25, 0.25, 0.25]], "relaxed_in": "r²SCAN0", "starting_structure": "a measured one from the Crystallography Open Database"}, "notes_on_the_results": {"notes": ["Elastic constants in GPa (atoms relaxed under strains of about 1%): C₁₁ = 117, C₁₂ = 60.2, C₄₄ = 24.9.", "A polycrystal, by Hill's mean: bulk modulus 79.1 GPa, shear modulus 26.2 GPa, Young's modulus 70.9 GPa, Poisson's ratio 0.35.", "Held at the hybrid's lattice and not its own, and with its atoms relaxed, r²SCAN gives a bulk modulus of 80.8 GPa and a shear modulus of 24.8 GPa."]}, "run_times": {"this_calculation": ["r²SCAN relaxation in a fixed cell for the elastic constants, 3 runs (3 atoms, 7×7×7 k-mesh): from 1 s (1 step) to 6 s (3 steps) on 4 vCPUs (AMD EPYC), summing to 11 s.", "r²SCAN0 relaxation in a fixed cell for the elastic constants, 2 runs (3 atoms, 4×4×4 k-mesh, 3 steps): 10 s each on 16 vCPUs (AMD EPYC).", "r²SCAN single point for the elastic constants, 4 runs (3 atoms): from 1 s (4×4×4 k-mesh) to 2 s (7×7×7 k-mesh) on 4 vCPUs (AMD EPYC), summing to 5 s.", "Together these used 6.4 vCPU-minutes."]}}